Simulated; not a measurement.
{"title": "Infrared bands before and after a step. First ligand exchange, on amorphous InGaZnO₄ with 6.9 OH per nm²: Si₂Cl₆ binds at O–H and loses Cl as HCl", "sort": "first ligand exchange", "process": "Steps of this sort occur in a precursor's half-cycle of atomic layer deposition. These molecules and this surface are one of many combinations that were calculated for comparison, and need not be a working process.", "equation": "O–H* + Si₂Cl₆ → O–Si(SiCl₃)Cl₂* + HCl", "notation": "A star marks what is bound to the surface. SiCl₃ is trichlorosilyl.", "surface": "amorphous InGaZnO₄ with 6.9 OH per nm²", "molecules": ["Si₂Cl₆, hexachlorodisilane (HCDS)", "HCl, hydrogen chloride"], "series": [{"series": "on several surfaces: Si₂Cl₆ binds at X–H and loses Cl as HCl", "what_changes": "the surface", "here": "amorphous InGaZnO₄ with 6.9 OH per nm²"}], "method": {"structures": "The slab was cut from a glass that the learned potential PET-MAD-S 1.6 quenched from the melt, and that r²SCAN+rVV10 relaxed to zero stress. Its lower part is held, and carries three split water molecules. That potential placed the water, and annealed the slab, and r²SCAN+rVV10 then chose among several forms. This is one patch of 1.2 nm² of one glass, whose sites differ from each other and from other patches'. A learned potential (or in a few steps a rule) proposed the step's product, and r²SCAN+rVV10 in our DFT code relaxed it and the surface before the step. Lower forms may exist. The periodic cell is 10.83 by 10.76 Å at 88°, with about 10 Å of vacuum along z. For this record each method relaxed all but the 49 held atoms again, in that same cell, by our quasi-Newton optimiser on VASP's forces, to 0.015 eV/Å unless a doubt says otherwise.", "dft": "Plane-wave PAW DFT in VASP 6.6.1, with a cutoff of 520 eV, the Γ point alone, Gaussian smearing of 0.01 eV, a dipole correction, and no spin unless a note says so. A value is r²SCAN+rVV10's unless it names another method.", "vibrations": "Each method's force constants are from central differences of its forces, at ±0.03 Å, or ±0.015 Å for an H on C, N, O, F or another H. Only the atoms whose positions are listed move: the added and the reacting groups, some other groups whose bond to H the step stretches, shortens or turns, and some of the atoms that hold them. The others are held in place, and atoms that a translation of the slab relates share their constants.", "bands": "A band gathers nearby modes with one assignment, and gives their summed intensity and their mean wavenumber, weighted by the intensities of r²SCAN+rVV10's modes. Another method's modes, and those with every moving H replaced by D, are matched by overlap, and left out where that is poor. Modes under 300 cm⁻¹ aren't given, nor the slab's own, nor most that are dark because like groups move out of phase. A band's coupling is the kinetic energy that the held neighbours would have as free masses, as a share of its own. It's stated from 4%, where the band is less sure, and the band is left out from 8%, or from 30% for a ligand's own motion. Some that are given still lie among the slab's own phonons, and would mix with them.", "assignments": "Our code makes the assignments, by each bond's share of the potential energy and the bends' kinetic energies. Shares are rough for bends, and for bonds in a ring or a bridge, so a name with a share under half is unsure too. “On” lists a group's bonded neighbours, and a dash says nothing of a bond's order. Symmetric and antisymmetric compare a bridge's bonds to like atoms, and otherwise the like bonds of the atom that is named first. A skeletal bend changes the directions of the named atom's bonds to heavy atoms. Its share is scaled down above 1100 cm⁻¹, where such motion is mostly recoil. A group is called hydrogen-bonded if its H points towards a C, N, O or F within 2.2 Å, and weakly so within 2.6 Å. Those limits are 2.3 and 2.9 Å for a heavier chalcogen or halogen, and 1.8 and 2.05 Å for a hydride. A force constant is the Cartesian one between the bond's two atoms, along the bond, and not a valence one.", "intensities": "An intensity is the usual double-harmonic one, per mole of cells, for only the named directions of the field. The normal one is from the slope of the whole cell's dipole, so it includes the slab's screening, and is that for a field in the vacuum. That slope is found from the forces in fields of ±0.1 V/Å in PBEsol, and otherwise from the displacements. The in-plane one sums both directions, from PBEsol's Born charges by perturbation theory, with no dipole correction. These are rough on so few k-points, and what their sum misses zero by is taken off the slab's own heavy atoms.", "anharmonicity": "“With anharmonicity” is an estimate for stretches of H, which takes each bond as a Morse oscillator whose exponent is from DFT's forces at ±0.06 Å, with one exponent for all of a carbon's H. It's rough for hydrogen-bonded groups."}, "known_errors": ["Against 27 measured bands of groups on oxides and nitrides, mostly as powders or films, r²SCAN+rVV10's wavenumbers (with anharmonicity for stretches of H, and otherwise harmonic) are a median 1.5% off, or 27 cm⁻¹, with 11 too high. 25 are within 6%, and the worst is 9% off. Of 24 differences of 20 cm⁻¹ or more between like bands, 19 have the right sign, and their median error is 60%. 2 more measured bands couldn't be matched with a calculated one. 1 hadn't finished, and couldn't turn the verdict. That missed our marks, which were a median of 2.5%, nine in ten within 6%, four signs in five, and differences to 50%.", "Intensities weren't checked on surfaces. In 21 measured bands of 8 small gases, r²SCAN+rVV10's are a median 18% off, and lie between 0.7 and 1.6 times the measured ones, which are themselves unsure by 10 to 20%.", "On 10 structures, letting one more shell of atoms move moved the bands above 1200 cm⁻¹ by a median of under 0.1% (at most 0.9%), and moved or split the lower ones by a median 0.7% (at most 7.4%). The former's intensities of over 10 km/mol changed by a median of under 1% (at most 87%).", "On 10 structures, a cutoff of 800 eV with finer grids (or on a metal a finer k-mesh and semicore shells) moved the bands above 1200 cm⁻¹ by a median 0.4% (at most 0.9%), and moved or split the lower ones by a median 0.2% (at most 2.1%). The former's intensities of over 10 km/mol changed by a median 3% (at most 25%).", "Wavenumbers are unscaled, and are for this one structure at rest, with its periodic images moving in phase. Overtones, Fermi resonances, line widths, temperature, other conformers and sites, and coupling to groups that are held are all left out."], "before_the_step": {"moving_atoms": "GaH₂O₂", "modes_given": "7 of 15", "bands": [{"assignment": "O–H stretch of OH on Ga and In", "at": "O76", "modes": 1, "harmonic_per_cm": {"r²SCAN+rVV10": 3772, "rev-vdW-DF2": 3644, "PBEsol": 3670}, "with_anharmonicity_per_cm": 3586, "harmonic_with_D_per_cm": 2746, "bond_Å": {"r²SCAN+rVV10": 0.965, "rev-vdW-DF2": 0.975, "PBEsol": 0.975}, "force_constant_eV_per_Å2": 48.9}, {"assignment": "O–H stretch of weakly hydrogen-bonded OH on Ga", "at": "O66", "modes": 1, "harmonic_per_cm": {"r²SCAN+rVV10": 3688, "rev-vdW-DF2": 3661, "PBEsol": 3478}, "with_anharmonicity_per_cm": 3491, "harmonic_with_D_per_cm": 2685, "normal_intensity_km_per_mol": {"r²SCAN+rVV10": 1.0, "rev-vdW-DF2": 5.7, "PBEsol": 0.0}, "bond_Å": {"r²SCAN+rVV10": 0.969, "rev-vdW-DF2": 0.974, "PBEsol": 0.985}, "force_constant_eV_per_Å2": 47.1, "hydrogen_bond": "2.21 Å from H to O"}, {"assignment": "bend of OH on Ga", "at": "O66", "modes": 1, "harmonic_per_cm": {"r²SCAN+rVV10": 985, "rev-vdW-DF2": 871, "PBEsol": 1016}, "harmonic_with_D_per_cm": 731, "normal_intensity_km_per_mol": {"r²SCAN+rVV10": 15, "rev-vdW-DF2": 13, "PBEsol": 17}}, {"assignment": "bend of OH on Ga and In", "at": "O76", "modes": 1, "harmonic_per_cm": {"r²SCAN+rVV10": 947, "rev-vdW-DF2": 918, "PBEsol": 922}, "harmonic_with_D_per_cm": 714, "normal_intensity_km_per_mol": {"r²SCAN+rVV10": 8.0, "rev-vdW-DF2": 5.7, "PBEsol": 6.4}}, {"assignment": "Ga–O stretch of OH on Ga", "at": "O66", "modes": 1, "harmonic_per_cm": {"r²SCAN+rVV10": 683, "rev-vdW-DF2": 641, "PBEsol": 669}, "harmonic_with_D_per_cm": 668, "normal_intensity_km_per_mol": {"r²SCAN+rVV10": 19, "rev-vdW-DF2": 21, "PBEsol": 19}, "in_plane_intensity_km_per_mol": {"PBEsol": 73}, "bond_Å": {"r²SCAN+rVV10": 1.789, "rev-vdW-DF2": 1.807, "PBEsol": 1.785}, "force_constant_eV_per_Å2": 19.9}, {"assignment": "torsion of OH on Ga", "at": "O66", "modes": 1, "harmonic_per_cm": {"r²SCAN+rVV10": 521, "rev-vdW-DF2": 299, "PBEsol": 581}, "harmonic_with_D_per_cm": 376, "normal_intensity_km_per_mol": {"r²SCAN+rVV10": 23, "rev-vdW-DF2": 15, "PBEsol": 15}, "in_plane_intensity_km_per_mol": {"PBEsol": 25}}, {"assignment": "bend of OH on Ga and In", "at": "O76", "coupling_percent": 7, "modes": 1, "harmonic_per_cm": {"r²SCAN+rVV10": 392, "rev-vdW-DF2": 393, "PBEsol": 406}, "harmonic_with_D_per_cm": 317, "normal_intensity_km_per_mol": {"r²SCAN+rVV10": 17, "rev-vdW-DF2": 15, "PBEsol": 17}}], "strongest_left_out_for_their_coupling": ["Ga–O stretch of OH on Ga and In", "In–O stretch of OH on Ga and In"], "agreement": "rev-vdW-DF2's wavenumbers lie a mean 9.6% below r²SCAN+rVV10's, and it agrees on the order of 1 of 4 pairs of bands 20 to 200 cm⁻¹ apart. PBEsol's wavenumbers lie a mean 0.7% above r²SCAN+rVV10's, and it agrees on the order of 4 of 4 pairs of bands 20 to 200 cm⁻¹ apart.", "positions_Å": "O66 7.03 6.14 16.31; O76 3.60 3.19 15.05; Ga81 8.45 6.41 15.26; H102 6.57 6.99 16.42; H105 3.69 3.95 15.63"}, "after_the_step": {"moving_atoms": "GaSi₂HO₂Cl₅", "modes_given": "10 of 33", "bands": [{"assignment": "O–H stretch of weakly hydrogen-bonded OH on Ga and In", "at": "O76", "modes": 1, "harmonic_per_cm": {"r²SCAN+rVV10": 3711, "rev-vdW-DF2": 3583, "PBEsol": 3535}, "with_anharmonicity_per_cm": 3515, "harmonic_with_D_per_cm": 2701, "bond_Å": {"r²SCAN+rVV10": 0.967, "rev-vdW-DF2": 0.978, "PBEsol": 0.982}, "force_constant_eV_per_Å2": 47.2, "hydrogen_bond": "2.52 Å from H to Cl"}, {"assignment": "Si–O stretch of O on Ga and Si", "at": "O66", "modes": 1, "harmonic_per_cm": {"r²SCAN+rVV10": 1053, "rev-vdW-DF2": 1001, "PBEsol": 1043}, "harmonic_with_D_per_cm": 1053, "bond_Å": {"r²SCAN+rVV10": 1.589, "rev-vdW-DF2": 1.605, "PBEsol": 1.597}, "force_constant_eV_per_Å2": 33.6}, {"assignment": "bend of OH on Ga and In", "at": "O76", "modes": 1, "harmonic_per_cm": {"r²SCAN+rVV10": 991, "rev-vdW-DF2": 959, "PBEsol": 961}, "harmonic_with_D_per_cm": 742, "normal_intensity_km_per_mol": {"r²SCAN+rVV10": 1.1, "rev-vdW-DF2": 1.1, "PBEsol": 0.2}}, {"assignment": "symmetric Si–Cl stretch of Cl on Si", "at": "Cl107 Cl111", "share_percent": 48, "mixed_with": "Si–Si stretch of Si on three Cl and Si (35%)", "modes": 1, "harmonic_per_cm": {"r²SCAN+rVV10": 610, "rev-vdW-DF2": 586, "PBEsol": 594}, "harmonic_with_D_per_cm": 610, "normal_intensity_km_per_mol": {"r²SCAN+rVV10": 8.5, "rev-vdW-DF2": 6.7, "PBEsol": 1.0}, "in_plane_intensity_km_per_mol": {"PBEsol": 50}, "bond_Å": {"r²SCAN+rVV10": 2.054, "rev-vdW-DF2": 2.067, "PBEsol": 2.058}, "force_constant_eV_per_Å2": 14.1}, {"assignment": "Ga–O stretch of O on Ga and Si", "at": "O66", "share_percent": 32, "mixed_with": "antisymmetric Si–Cl stretch of Cl on Si (21%); Si–Cl stretch of Cl on Si (21%)", "modes": 1, "harmonic_per_cm": {"r²SCAN+rVV10": 577, "rev-vdW-DF2": 560}, "harmonic_with_D_per_cm": 575, "normal_intensity_km_per_mol": {"r²SCAN+rVV10": 110, "rev-vdW-DF2": 51}, "bond_Å": {"r²SCAN+rVV10": 1.814, "rev-vdW-DF2": 1.83, "PBEsol": 1.809}, "force_constant_eV_per_Å2": 15.3}, {"assignment": "antisymmetric Si–Cl stretch of Cl on Si", "at": "Cl107 Cl109 Cl110 Cl113", "share_percent": 76, "modes": 3, "harmonic_per_cm": {"r²SCAN+rVV10": 567, "rev-vdW-DF2": 547, "PBEsol": 552}, "range_per_cm": [547, 579], "harmonic_with_D_per_cm": 566, "normal_intensity_km_per_mol": {"r²SCAN+rVV10": 21, "rev-vdW-DF2": 72, "PBEsol": 60}, "in_plane_intensity_km_per_mol": {"PBEsol": 160}, "bond_Å": {"r²SCAN+rVV10": 2.051, "rev-vdW-DF2": 2.064, "PBEsol": 2.053}, "force_constant_eV_per_Å2": 14.4}, {"assignment": "symmetric Si–Cl stretch of Cl on Si", "at": "Cl107 Cl109 Cl110 Cl111 Cl113", "modes": 1, "harmonic_per_cm": {"r²SCAN+rVV10": 453, "rev-vdW-DF2": 436, "PBEsol": 438}, "harmonic_with_D_per_cm": 453, "normal_intensity_km_per_mol": {"r²SCAN+rVV10": 15, "rev-vdW-DF2": 15, "PBEsol": 12}, "bond_Å": {"r²SCAN+rVV10": 2.056, "rev-vdW-DF2": 2.069, "PBEsol": 2.059}, "force_constant_eV_per_Å2": 13.9}, {"assignment": "symmetric Si–Cl stretch of Cl on Si", "at": "Cl107 Cl109 Cl110 Cl111", "share_percent": 45, "mixed_with": "skeletal bend at Si on two Cl, O and Si (24%); Si–Si stretch of Si on three Cl and Si (16%)", "modes": 1, "harmonic_per_cm": {"r²SCAN+rVV10": 366, "rev-vdW-DF2": 353, "PBEsol": 340}, "harmonic_with_D_per_cm": 366, "in_plane_intensity_km_per_mol": {"PBEsol": 0.9}, "bond_Å": {"r²SCAN+rVV10": 2.054, "rev-vdW-DF2": 2.068, "PBEsol": 2.06}, "force_constant_eV_per_Å2": 14.1}], "strongest_left_out_for_their_coupling": ["Ga–O stretch of OH on Ga and In", "In–O stretch of OH on Ga and In", "bend of OH on Ga and In"], "agreement": "rev-vdW-DF2's wavenumbers lie a mean 3.7% below r²SCAN+rVV10's, and it agrees on the order of 7 of 7 pairs of bands 20 to 200 cm⁻¹ apart. PBEsol's wavenumbers lie a mean 3.5% below r²SCAN+rVV10's, and it agrees on the order of 5 of 5 pairs of bands 20 to 200 cm⁻¹ apart.", "positions_Å": "O66 7.41 5.98 16.75; O76 3.63 3.08 15.05; Ga81 8.57 6.39 15.42; H105 3.82 3.71 15.76; Si106 5.84 6.11 16.95; Cl107 3.55 8.85 17.93; Si108 5.28 7.88 18.40; Cl109 5.00 7.05 20.25; Cl110 6.83 9.21 18.64; Cl111 4.88 6.20 15.13; Cl113 5.10 4.39 17.82"}, "difference_spectrum": {"about": "r²SCAN+rVV10's harmonic spectrum of the moving groups alone, after the step less before, for a field along the normal, with Gaussian lines 20 cm⁻¹ wide at half height. These are its largest peaks above 1120 cm⁻¹ that come from the bands given, each as the km/mol of one line of the same height. A band that only shifts makes a loss beside a gain, though one of the two can be too low or too weak to be listed. Gases aren't included. Nor are any groups that were held, whose intensities can change by as much or more, as an adsorbate screens or turns them.", "peaks": [{"per_cm": 3772, "mostly": "O–H stretch of OH on Ga and In"}, {"per_cm": 3711, "mostly": "O–H stretch of weakly hydrogen-bonded OH on Ga and In"}], "held_groups": "By PBEsol's forces in fields of ±0.1 V/Å, and with each bond as a local mode, the held bonds' stretches' summed normal intensity goes from 85 to 107 km/mol for 6 O–H."}, "run_times": ["r²SCAN+rVV10 relaxation in VASP, after a rough warm-up in PBEsol, 2 runs (105 to 111 atoms): 3,042 to 5,800 s each on 32 vCPUs (AMD EPYC).", "r²SCAN+rVV10 force constants and dipole derivatives by finite differences in VASP, after a rough warm-up in PBEsol, 7 runs (105 to 111 atoms): 2,916 to 10,728 s each on 32 vCPUs (AMD EPYC, Intel Xeon).", "rev-vdW-DF2 relaxation in VASP, after a rough warm-up in PBEsol, 2 runs (105 to 111 atoms): 6,050 to 6,753 s each on 16 vCPUs (AMD EPYC).", "rev-vdW-DF2 force constants and dipole derivatives by finite differences in VASP, after a rough warm-up in PBEsol, 6 runs (105 to 111 atoms): 2,327 to 16,572 s each on 16 vCPUs (AMD EPYC).", "PBEsol relaxation in VASP, after a rough warm-up in PBEsol, 2 runs (105 to 111 atoms): 1,062 to 4,011 s each on 16 vCPUs (AMD EPYC).", "PBEsol force constants and dipole derivatives by finite differences in VASP, after a rough warm-up in PBEsol, 6 runs (105 to 111 atoms): 1,100 to 7,456 s each on 16 vCPUs (AMD EPYC, Intel Xeon).", "PBEsol Born charges by perturbation theory in VASP, after a rough warm-up in PBEsol, 2 runs (105 to 111 atoms): 5,363 to 12,893 s each on 16 vCPUs (AMD EPYC, Intel Xeon).", "PBEsol forces in two fields along the normal in VASP, after a rough warm-up in PBEsol, 2 runs (105 to 111 atoms): 698 to 873 s each on 16 vCPUs (AMD EPYC)."]}